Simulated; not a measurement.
{"formula": "Ba3Er2P4S16", "space_group": "Pbcn", "property": "an insulator's band gap by Slater's half-occupation idea, a semilocal stand-in for GW", "method": {"name": "the DFT-1/2 method, starting from the crystal as relaxed in r²SCAN", "program": "VASP 6.6.1; Quantum ESPRESSO 7.5 for the free atoms' tabulated potentials", "run_in": "PBEsol-1/2", "in_general": "Ferreira, Marques and Teles's method (2008) adds to PBEsol the change in an atom's potential on losing half an electron, cut off to give the widest gap. It is self-consistent, without spin–orbit coupling. Against Tran and Blaha's measured gaps (2017), ours average 0.3 eV too wide for 32 semiconductors (at worst 1.0), and too narrow for five wide-gap oxides (0.5), seven wide-gap halides (1.0), and copper(I) oxide and halides (0.9). Quantum ESPRESSO's atomic code gives that change in the potential, and VASP the levels. Our own scripts trim the change, add it to the PAW data, choose the shells and radii, and find the band edges.", "caveats": ["Its base functional and its rule for d shells were kept here partly because the alternatives overshot measured gaps further, and this crystal may have been among those compared.", "Our PAW files hold the 4f electrons of Er in the core, as those of a trivalent ion, so its 4f moments and levels are left out unless a method treats that shell by name."]}, "values": {"band_gap_in_PBEsol-1/2_in_eV": 2.99, "excess_of_the_least_direct_gap_over_the_band_gap_in_PBEsol-1/2_in_eV": 0}, "structure": {"cell": {"a": 19.251, "b": 10.324, "c": 12.657}, "sites": [["Ba", "4c", 0, 0.117, 0.25], ["Ba", "8d", 0.2269, 0.2103, 0.6086], ["Er", "8d", 0.0731, 0.3721, 0.8874], ["P", "8d", 0.102, 0.495, 0.14], ["P", "8d", 0.131, 0.0643, 0.9514], ["S", "8d", 0.0159, 0.3881, 0.0984], ["S", "8d", 0.0321, 0.1217, 0.9152], ["S", "8d", 0.068, 0.3209, 0.6706], ["S", "8d", 0.1472, 0.0709, 0.1125], ["S", "8d", 0.1499, 0.1138, 0.3938], ["S", "8d", 0.1512, 0.4339, 0.2701], ["S", "8d", 0.1666, 0.4955, 0.5138], ["S", "8d", 0.191, 0.2106, 0.8854]], "relaxed_in": "r²SCAN", "starting_structure": "a measured one from the Crystallography Open Database"}, "notes_on_the_results": {"notes": ["Band gap in PBEsol-1/2, by VASP, on the structure that r²SCAN gave: 2.99 eV, direct, at a point near k = (0, 0, 0.17). Here k is in the reciprocal axes of the conventional cell.", "In plain PBEsol, the valence top's projection on the atoms' orbitals is 95% S p. Half an electron was taken from S 3p.", "The radius was scanned on a coarser k-mesh, where plain PBEsol gives a gap of 2.33 eV. With S 3p's potential cut off at 1.57, 1.83 and 2.14 Å, the gap is 2.96, 2.98 and 2.78 eV, so 1.72 Å was taken, at the peak of a curve through those.", "With the correction, the projection is 98% S p at the valence top, and 38% S p, 31% P s, 12% Er d and 10% S d at the conduction bottom.", "Band gap in r²SCAN itself, by our DFT code in the ground state: 2.75 eV, indirect, from Γ to a point near k = (0.04, 0.21, 0.22)."]}, "run_times": {"this_calculation": ["VASP, PBEsol-1/2 ground state and band-edge search, with the coarser runs that choose the correction (100 atoms, 4 k-points): 8.2 h on 60 vCPUs (AMD EPYC)."]}}